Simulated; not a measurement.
{"material": "ZrO2 with Sr on 6.25% of the cation sites and compensating vacancies on 3.12% of the O sites, as a (111) film at +2% biaxial strain", "wanted": "its permittivity, stiffness and piezoelectric constants", "series": ["ZrO2 with n Sr on cation sites and n anion vacancies, in a cell of 32 formula units, as a (111) film at +2% strain: the number n changes", "Fluorite oxides with 2 Sr on cation sites and 2 anion vacancies, in a cell of 32 formula units, as a (111) film at +2% strain: the host changes", "ZrO2 with 2 Sr on cation sites and 2 anion vacancies, in a cell of 32 formula units, as a (111) film: the strain changes", "ZrO2 with 2 X on cation sites and 2 anion vacancies, in a cell of 32 formula units, as a (111) film at +2% strain: the element X changes"], "method": "Plane-wave PAW DFT in our DFT code, at 0 K, in a neutral periodic cell of 32 formula units, Zr30Sr2O62, with a smooth cutoff centred at 570 eV (510 in HSE06). Structures were searched with the learned potential PET-MAD, and relaxed on the forces of r²SCAN+rVV10. The cations are in one fixed quasi-random arrangement. Vacancies and guest anions are on the lowest sites that a search of each stress-free phase found. The search for the tetragonal phase leans against forms in which Hf and Zr lose their eighth bond, so such a form can lie lower. The film is a bulk cell with no surfaces, whose plane is held at this strain from the same composition's stress-free polar phase (positive is tensile). It can stretch and shear out of that plane. The other phases are clamped to that plane, each in the lowest of the orientations that fit it best. One that wasn't found may last in an orientation that fits less well. Values in r²SCAN, PBEsol and LDA are each relaxed again in that functional, on its own lattice. Gaps are between the last filled and the first empty level on four k-points that include Γ, after a search for lower electronic states, and HSE06's are on the r²SCAN+rVV10 structures. Optical permittivities and Born charges are by perturbation theory, on k-points that our DFT code refines. The ions' harmonic response, the stiffness and the Berry phases are by finite differences on the k-point (¼, ¼, ¼).", "definitions": "Permittivities are relative and at fixed strain, stiffnesses are at fixed field, and piezoelectric constants are the proper ones. All are those of one domain, with no part from moving walls, hopping defects or a change of phase. Axes 1, 2 and 3 are x, y and z, which lie along or near each cell's a, b and c. In the polar phase a is the long axis, and c points along the polarisation as counted from the fluorite structure. The tetragonal phase has a cell like the fluorite's, and its fourfold axis is that of its largest shift, which is usually a. d33f is along the normal of the film, with the plane across it clamped. A mean is a third of the trace. Stiffnesses are the slopes of the stress in the strained state, and C13 is that of σ3. The effective polar frequency is that at which one vibration with all the Born charges' strength would give the ions' part of the permittivity. The shifts are means along axis 3, for a field or a strain along it, and linearity is tested only there. Coordinations are Hoppe's effective ones.", "known_errors": ["Mean errors of r²SCAN+rVV10 against measurements at room temperature, with marks that were set beforehand: monoclinic and polar fluorites' static permittivity, 17% on 4 values (mark 25%); bulk yttria-stabilised zirconia's static permittivity, 21% on 4 values (mark 20%) and 44% on 1 change with doping, which misses; doped tetragonal and cubic films' static permittivity, 41% on 6 values (mark 25%), which misses; yttria-stabilised zirconia's optical permittivity, 9% on 1 value (mark 10%).", "For HfO2 and its alloys alone, the sizes were off by these amounts: static permittivity −31 to +145% (8 values).", "For ZrO2 and its alloys alone, the sizes were off by these amounts: static permittivity −11 to +27% (6 values); optical permittivity +9% (1 value).", "Laboratories differ by up to about half on these permittivities. Stiffnesses, piezoelectric constants, strained films and uncompensated vacancies weren't checked against measurements.", "Against denser k-meshes, in one or two doped cells, the semilocal permittivities, stiffnesses and e33 moved by 0.2% at most, and the shears' e by under 2%, but the one k-point splits tetragonal HfO2's two equal principal values by up to 6%.", "In 16 polar cells VASP, along our DFT code's patterns of shifts, differed on average by 2.9% in the ions' part of ε33, 3.7% in e33 and 0.6% in C33.", "In 3 doped hafnias, the standard deviation between two or three quasi-random arrangements was 0 to 2% in the monoclinic phase's mean static permittivity, 1 to 5% in the polar one's, 18 to 39% in the tetragonal one's and 7 to 43% in e33.", "In 5 doped zirconias, the standard deviation between two or three quasi-random arrangements was 0 to 1% in the monoclinic phase's mean static permittivity, 1 to 10% in the polar one's, 2 to 7% in the tetragonal one's and 3 to 32% in e33."], "doubts": ["Some of these results are doubtful; see the notes after them."], "phases": {"polar orthorhombic (Pca2₁)": {"not_found": "It relaxed to a structure nearer to the tetragonal phase. It ended 0.34 Å rms from the pure tetragonal phase, with 4 atoms over 0.7 Å from its sites, and 49% of the way to the polar phase."}, "tetragonal (P4₂/nmc)": {"orientation": "It has its fourfold axis at about 55° to the film's normal.", "mean_static_permittivity": {"r²SCAN+rVV10": 55.5, "r²SCAN": 36.4, "PBEsol": 39.8, "LDA": 44.9}, "static_permittivity_normal_to_the_film": {"r²SCAN+rVV10": 26.7, "r²SCAN": 25.3, "PBEsol": 25.4, "LDA": 26.2}, "static_permittivity's_principal_values": {"r²SCAN+rVV10": [22.5, 43.4, 100.4], "r²SCAN": [23.7, 29.0, 56.4], "PBEsol": [23.7, 30.7, 65.1], "LDA": [22.5, 38.2, 74.1]}, "mean_optical_permittivity": {"r²SCAN+rVV10": 4.92, "r²SCAN": 4.86, "PBEsol": 5.33, "LDA": 5.38}, "gap_eV": {"r²SCAN+rVV10": 4.37, "r²SCAN": 4.29, "PBEsol": 3.77, "LDA": 3.89, "HSE06": 5.5}, "lattice_constants_A": {"r²SCAN+rVV10": [5.253, 5.132, 5.163], "r²SCAN": [5.277, 5.155, 5.176], "PBEsol": [5.235, 5.121, 5.151], "LDA": [5.174, 5.083, 5.117]}, "share_of_Hf_and_Zr_with_eight_bonds_of_those_that_vacancies_allow": {"r²SCAN+rVV10": 0.71, "r²SCAN": 0.22, "PBEsol": 0.31, "LDA": 0.8}, "what_explains_them_in_r²SCAN+rVV10": {"angles_deg": [91.2, 92.5, 92.1], "volume_per_cation_site_A3": 34.73, "density_g_per_cm3": 5.833, "by_element": {"Sr": {"coordination": 7.7, "bond_A": 2.479, "bader_charge_e": 1.6, "mean_born_charge_e": 2.56, "shift_against_O_pm_per_MV_per_cm": 3.84}, "Zr": {"coordination": 6.4, "bond_A": 2.147, "bader_charge_e": 2.69, "mean_born_charge_e": 5.34, "shift_against_O_pm_per_MV_per_cm": 4.23}, "O": {"coordination": 3.2, "bond_A": 2.156, "bader_charge_e": -1.35, "mean_born_charge_e": -2.66}}, "mean_stress_in_the_plane_GPa": 3.9, "anions'_mean_tetragonal_shift_along_a_b_c_A": [0.23, 0.0, 0.07], "vacancies'_and_guest_anions'_sites": [{"what": "anion vacancy", "bonded_sites": ["Zr", "Zr", "Zr", "Zr"], "nearest_dopant_A": 4.1, "nearest_vacancy_A": 5.3}, {"what": "anion vacancy", "bonded_sites": ["Zr", "Zr", "Zr", "Zr"], "nearest_dopant_A": 4.1, "nearest_vacancy_A": 5.3}], "effective_polar_frequency_per_cm": 185, "ions'_part_of_the_permittivity_33": {"linear": 64.1, "between fields of ±1 MV/cm": 93.3}}}, "monoclinic (P2₁/c)": {"orientation": "It has its long axis (when stress-free) at about 55° to the film's normal, its twofold axis at about 55° to the film's normal and the normal within its obtuse angle.", "mean_static_permittivity": {"r²SCAN+rVV10": 21.1, "r²SCAN": 21.5, "PBEsol": 21.9, "LDA": 20.6}, "static_permittivity_normal_to_the_film": {"r²SCAN+rVV10": 21.5, "r²SCAN": 21.9, "PBEsol": 22.2, "LDA": 20.8}, "static_permittivity's_principal_values": {"r²SCAN+rVV10": [18.3, 21.8, 23.2], "r²SCAN": [18.3, 22.4, 24.0], "PBEsol": [18.7, 22.9, 24.3], "LDA": [17.9, 21.4, 22.5]}, "mean_optical_permittivity": {"r²SCAN+rVV10": 4.88, "r²SCAN": 4.85, "PBEsol": 5.31, "LDA": 5.31}, "gap_eV": {"r²SCAN+rVV10": 3.74, "r²SCAN": 3.84, "PBEsol": 3.37, "LDA": 3.29, "HSE06": 4.88}, "lattice_constants_A": {"r²SCAN+rVV10": [5.176, 5.34, 5.027], "r²SCAN": [5.198, 5.349, 5.041], "PBEsol": [5.163, 5.331, 5.012], "LDA": [5.112, 5.297, 4.973]}, "what_explains_them_in_r²SCAN+rVV10": {"angles_deg": [90.4, 95.0, 90.6], "volume_per_cation_site_A3": 34.6, "density_g_per_cm3": 5.855, "by_element": {"Sr": {"coordination": 5.8, "bond_A": 2.414, "bader_charge_e": 1.59, "mean_born_charge_e": 2.65, "shift_against_O_pm_per_MV_per_cm": 0.68}, "Zr": {"coordination": 6.5, "bond_A": 2.135, "bader_charge_e": 2.67, "mean_born_charge_e": 5.26, "shift_against_O_pm_per_MV_per_cm": 0.64}, "O": {"coordination": 3.3, "bond_A": 2.137, "bader_charge_e": -1.34, "mean_born_charge_e": -2.63}}, "mean_stress_in_the_plane_GPa": -1.7, "vacancies'_and_guest_anions'_sites": [{"what": "anion vacancy", "bonded_sites": ["Sr", "Zr", "Zr"], "nearest_dopant_A": 2.0, "nearest_vacancy_A": 4.8}, {"what": "anion vacancy", "bonded_sites": ["Sr", "Zr", "Zr"], "nearest_dopant_A": 2.1, "nearest_vacancy_A": 4.8}], "effective_polar_frequency_per_cm": 329, "ions'_part_of_the_permittivity_33": {"linear": 17.1, "between fields of ±1 MV/cm": 17.1}}}}, "changes": {"from": "ZrO2 with Sr on 6.25% of the cation sites and compensating vacancies on 3.12% of the O sites, as a (111) film at 0% biaxial strain", "the tetragonal phase's static permittivity normal to the film, with its fourfold axis at about 55° to the film's normal": {"r²SCAN+rVV10": -8.6, "r²SCAN": -14.2, "PBEsol": -10.7, "LDA": -5.7, "methods_agree_on_the_sign": "yes"}}, "r²SCAN+rVV10_structure_of_the_tetragonal_phase": {"cell_A": [[10.504, -0.078, -0.15], [-0.295, 10.258, -0.15], [-0.295, -0.078, 10.322]], "fractional_positions": {"Sr": "0.9985 0.9959 0.0030; 0.2499 0.5043 0.2448", "Zr": "0.9971 0.0022 0.5012; 0.0076 0.2481 0.2487; 0.0012 0.2453 0.7487; 0.9993 0.4873 0.9822; 0.0052 0.4916 0.4968; 0.0220 0.7609 0.2623; 0.9937 0.7579 0.7473; 0.2491 0.0129 0.2656; 0.2432 0.0086 0.7509; 0.2408 0.2521 0.9990; 0.2473 0.2549 0.4990; 0.2513 0.4980 0.7466; 0.2264 0.7392 0.9855; 0.2548 0.7423 0.5004; 0.5055 0.0167 0.0000; 0.5032 0.0098 0.5032; 0.4954 0.2539 0.2563; 0.4937 0.2611 0.7584; 0.5042 0.5075 0.0034; 0.5068 0.5090 0.5069; 0.5107 0.7475 0.2650; 0.4800 0.7655 0.7677; 0.7442 0.9927 0.2444; 0.7416 0.9912 0.7408; 0.7530 0.2463 0.9915; 0.7548 0.2391 0.4894; 0.7429 0.4835 0.2477; 0.7452 0.4904 0.7446; 0.7377 0.7527 0.9828; 0.7685 0.7347 0.4801", "O": "0.1572 0.1347 0.1349; 0.1036 0.1170 0.3675; 0.1529 0.1240 0.6155; 0.1127 0.1321 0.8582; 0.0912 0.3655 0.1129; 0.1357 0.3681 0.3896; 0.0955 0.3762 0.6323; 0.1448 0.3832 0.8802; 0.0779 0.6370 0.1047; 0.1066 0.6323 0.3787; 0.1620 0.6166 0.6149; 0.0976 0.6222 0.8571; 0.1705 0.8632 0.1431; 0.1508 0.8780 0.3907; 0.0864 0.8837 0.6329; 0.1419 0.8679 0.8691; 0.4025 0.0854 0.1521; 0.3585 0.1318 0.3976; 0.4036 0.1106 0.6459; 0.3545 0.1250 0.8926; 0.3652 0.3508 0.1204; 0.4042 0.3742 0.3845; 0.3469 0.3671 0.6322; 0.3954 0.3820 0.8743; 0.3982 0.6488 0.1208; 0.3807 0.6425 0.3973; 0.4111 0.6148 0.6433; 0.3434 0.6236 0.8803; 0.4017 0.8872 0.3575; 0.3344 0.8626 0.6455; 0.3848 0.8691 0.9115; 0.6493 0.1243 0.1168; 0.6036 0.1134 0.3653; 0.6533 0.1230 0.6126; 0.6007 0.1371 0.8721; 0.5991 0.3759 0.1310; 0.6478 0.3631 0.3756; 0.5951 0.3772 0.6352; 0.6449 0.3868 0.8824; 0.6611 0.6224 0.1166; 0.6161 0.6114 0.3664; 0.6684 0.6198 0.6105; 0.5920 0.6339 0.8704; 0.5873 0.8778 0.1311; 0.6564 0.8663 0.3773; 0.5801 0.8804 0.6373; 0.6323 0.8888 0.8813; 0.8832 0.1493 0.1274; 0.8530 0.1182 0.3735; 0.9016 0.1331 0.6156; 0.8443 0.1260 0.8633; 0.8460 0.4147 0.0957; 0.8939 0.3752 0.3552; 0.8448 0.3896 0.6019; 0.8899 0.3684 0.8502; 0.8636 0.6311 0.3362; 0.9141 0.6376 0.6022; 0.8468 0.6129 0.8903; 0.8502 0.8514 0.1270; 0.9050 0.8766 0.3675; 0.8373 0.8854 0.6045; 0.8677 0.8577 0.8504"}}, "notes_on_the_results": {"doubts": ["In r²SCAN+rVV10, r²SCAN and PBEsol the tetragonal cell has distorted with the cell's own period, and only 22 to 71% of the Hf and Zr that could have eight bonds keep them. That can halve its permittivity.", "The tetragonal phase's ions don't respond linearly to fields of ±1 MV/cm in r²SCAN+rVV10, so its linear values may hold only for much smaller ones.", "The tetragonal phase's atoms moved further after its cell was relaxed, which leaves a stress of 0.9 GPa in PBEsol."]}, "run_times": ["one phase's search with PET-MAD, and its r²SCAN+rVV10 relaxations in our DFT code, 3 runs (94 atoms): 1,149 to 1,624 s each on 4 vCPUs (AMD EPYC).", "one phase's search with PET-MAD, and its r²SCAN+rVV10 relaxations in our DFT code, 3 runs (94 atoms): 1,723 to 2,992 s each on 8 vCPUs (AMD EPYC).", "one phase's r²SCAN+rVV10 relaxations in our DFT code as a clamped film, with starts and steps from PET-MAD, 3 runs (94 atoms): 189 to 962 s each on 8 vCPUs (AMD EPYC, Intel Xeon).", "r²SCAN+rVV10 relaxations and responses to fields and strains, for 2 phases, in our DFT code (94 atoms): 4,111 s on 16 vCPUs (Intel Xeon).", "the phases relaxed again in r²SCAN, in our DFT code, with steps from PET-MAD (94 atoms): 286 s on 8 vCPUs (Intel Xeon).", "r²SCAN relaxations and responses to fields and strains, for 2 phases, in our DFT code (94 atoms): 773 s on 16 vCPUs (AMD EPYC).", "the phases relaxed again in PBEsol, in our DFT code, with steps from PET-MAD (94 atoms): 161 s on 8 vCPUs (Intel Xeon).", "PBEsol relaxations and responses to fields and strains, for 2 phases, in our DFT code (94 atoms): 490 s on 16 vCPUs (AMD EPYC).", "the phases relaxed again in LDA, in our DFT code, with steps from PET-MAD (94 atoms): 321 s on 8 vCPUs (Intel Xeon).", "LDA relaxations and responses to fields and strains, for 2 phases, in our DFT code (94 atoms): 338 s on 16 vCPUs (AMD EPYC).", "HSE06 single points in our DFT code, with a search for lower electronic states (94 atoms): 18 s on one H100."]}